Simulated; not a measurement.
{"formula": "V2CoPt9", "space_group": "P4/mmm", "property": "magnetic moments under pressure", "method": {"name": "r²SCAN, from cells of slightly less and more volume with the shape and atoms relaxed, at 0 K", "program": "dft", "known_error": "In our tests of r²SCAN on three strongly magnetic metals, the net moment's fall with pressure was within 12% of the measured one in two of them, but three times too small in YFe₂, and in 29 crystals whose d ln m/d ln V was 1 or more, another meta-GGA found no magnetic order in half, and typically differed by a factor of two in the rest."}, "notes": ["The values leave out spin–orbit coupling.", "The remaining notes are on the crystal's structure and ground state.", "r²SCAN puts the magnetic metals Cr, Fe and Co too low in energy beside many of their compounds, so one that has been made can seem unstable, most of all where that element is among its competing phases.", "r²SCAN can give a metal moments that are too large, or that the real one lacks, and can choose the wrong order."], "caution": "Some of these results are doubtful; see the notes after them.", "structure": {"cell": {"a": 3.882, "c": 11.69}, "sites": [["V", "2g", 0, 0, 0.3281], ["Co", "1a", 0, 0, 0], ["Pt", "1c", 0.5, 0.5, 0], ["Pt", "2e", 0, 0.5, 0.5], ["Pt", "2h", 0.5, 0.5, 0.334], ["Pt", "4i", 0, 0.5, 0.1682]], "relaxed_in": "r²SCAN", "starting_structure": "a calculated one from the Alexandria database"}, "values": {"log_moment_slope_with_log_volume": 0.8, "hydrostatic_bulk_modulus_GPa": 252}, "ground_state": {"method": "r²SCAN", "program": "dft", "energy_above_hull_meV_per_atom": 4, "magnetic_order": "ferromagnetic", "kind_of_order_is_decided_in_this_method": false}, "notes_on_the_results": {"notes": ["Those differ slightly, which adds to the error of any difference between the runs, and can by itself fail a check.", "With 2% less and more volume (steps of 0.02 in ln V), and the shape and atoms relaxed, in the same magnetic order, the pressure changes by +5.31 and −4.78 GPa, which is a bulk modulus of 252 GPa. Each 1% of volume changes a by 0.33% and c by 0.34%.", "The integral of the spin density's size, which is 0.51 μB per atom, changes by −1.55% when squeezed and by +1.67% when stretched, so d ln m/d ln V is 0.80. The net moment changes by −0.022 and +0.021 μB per formula unit.", "Its elastic constants didn't settle whether the structure is mechanically stable, and these results are for it with its symmetry kept.", "The remaining notes are on the crystal's structure and ground state.", "The magnetic order is undecided, since the lowest states are too close to rank with confidence."]}, "run_times": {"this_property": ["r²SCAN relaxation in a fixed cell, 5 runs (12 atoms, 486 k-points, spin-polarised): from 34 s (1 step) to 60 s (4 steps) on 16 vCPUs (Intel Xeon), summing to 3.8 min.", "r²SCAN relaxation in a fixed cell (12 atoms, 486 k-points, spin-polarised, 1 step): 6.2 min on 16 vCPUs (Intel Xeon).", "Together these used 2.7 vCPU-hours."]}}